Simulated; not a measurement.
{"formula": "Fe2Ti3W(PO4)6", "space_group": "P1", "property": "effective masses", "method": {"name": "r²SCAN+U without spin–orbit coupling or phonons, as the bare bands' conductivity masses, averaged over each edge's carriers at 300 K", "program": "The DFT code and BoltzTraP2 26.3.1"}, "notes": ["A carrier's mass is the harmonic mean over directions.", "The distance to the next band is the least at one k-point, among the states within 0.1 eV of the edge.", "A density-of-states mass is that of one band with both spins which would hold as many carriers.", "Spin–orbit coupling on its heavy atoms can change the masses markedly.", "The moments are held in their order, which a real crystal may have lost at 300 K. Another order, even of nearly the same energy, can halve or double a heavy mass.", "Values are capped at 50 mₑ. A heavier mass is only rough, and the interpolation's noise can make it far too light.", "These masses can depend strongly on the U, and with the same U two codes differed by a quarter in one of our tests. Real carriers in such a crystal may hop as small polarons, which are left out.", "Coordinates of k are in the reciprocal axes of the conventional cell.", "The remaining notes are on the crystal's structure and ground state.", "The gap in r²SCAN+U may be too narrow, but a U on Mo or W can also open a gap in a crystal that is really a metal.", "The magnetic orders were compared without spin–orbit coupling, which is strong on W, and can change which is lowest.", "r²SCAN+U can choose the wrong magnetic order, or give one to a crystal that really has none.", "With a U, an order of the d orbitals can distort a crystal far more than it really does."], "caution": "Some of these results are doubtful; see the notes after them.", "values": {"electron_mass_mₑ": 38, "electron_masses_by_direction_mₑ": {"at 5° from [111]": 20, "along [10−1]": "over 50", "at 14° from the normal to the ac plane": "over 50"}, "electron_density_of_states_mass_mₑ": 8.9, "effective_density_of_conduction_states_at_300_K_per_cm3": 6.6e+20, "conduction_bottom_at": "zone-boundary point k = (0.5, 0.5, 0.5)", "distance_to_the_next_conduction_band_of_its_spin_eV": 0.06, "distance_to_the_conduction_bottom_of_the_other_spin_eV": 0.13, "hole_mass_mₑ": "over 50", "hole_masses_by_direction_mₑ": {"at 20° from c": 37, "at 15° from [10−1]": "over 50", "at 10° from the normal to the ac plane": "over 50"}, "hole_density_of_states_mass_mₑ": 11, "effective_density_of_valence_states_at_300_K_per_cm3": 9.1e+20, "valence_top_at": "zone-boundary point k = (0.5, 0.5, 0.5)", "distance_to_the_next_valence_band_of_its_spin_eV": 0.21, "distance_to_the_valence_top_of_the_other_spin_eV": 2.49}, "structure": {"cell": {"a": 8.489, "b": 8.571, "c": 8.576, "alpha": 60.68, "beta": 60.95, "gamma": 60.83}, "sites": [["Fe", "1a", 0, 0, 0], ["Fe", "1a", 0.496, 0.4954, 0.497], ["Ti", "1a", 0.1392, 0.1398, 0.1394], ["Ti", "1a", 0.3519, 0.3488, 0.3505], ["Ti", "1a", 0.6425, 0.6435, 0.6447], ["W", "1a", 0.8591, 0.8575, 0.86], ["P", "1a", 0.0479, 0.4542, 0.7437], ["P", "1a", 0.2532, 0.9496, 0.5371], ["P", "1a", 0.4513, 0.7436, 0.045], ["P", "1a", 0.5388, 0.2518, 0.9516], ["P", "1a", 0.7455, 0.0441, 0.4535], ["P", "1a", 0.9478, 0.5341, 0.2549], ["O", "1a", 0.0233, 0.6092, 0.7971], ["O", "1a", 0.0516, 0.264, 0.9047], ["O", "1a", 0.0988, 0.9475, 0.7312], ["O", "1a", 0.1063, 0.4744, 0.3315], ["O", "1a", 0.185, 0.9839, 0.3867], ["O", "1a", 0.2441, 0.4264, 0.5836], ["O", "1a", 0.259, 0.9052, 0.0487], ["O", "1a", 0.329, 0.107, 0.4797], ["O", "1a", 0.3898, 0.181, 0.9851], ["O", "1a", 0.4128, 0.754, 0.5606], ["O", "1a", 0.4231, 0.5827, 0.2379], ["O", "1a", 0.4801, 0.3252, 0.1099], ["O", "1a", 0.507, 0.6789, 0.8803], ["O", "1a", 0.5588, 0.4125, 0.7584], ["O", "1a", 0.5853, 0.2392, 0.4235], ["O", "1a", 0.6063, 0.7982, 0.0222], ["O", "1a", 0.6791, 0.8798, 0.5076], ["O", "1a", 0.7359, 0.097, 0.9497], ["O", "1a", 0.7513, 0.5546, 0.4145], ["O", "1a", 0.7995, 0.0191, 0.6088], ["O", "1a", 0.8831, 0.5086, 0.6765], ["O", "1a", 0.9061, 0.0496, 0.2629], ["O", "1a", 0.9469, 0.7285, 0.1009], ["O", "1a", 0.9818, 0.3856, 0.1852]], "relaxed_in": "r²SCAN+U (U = 2.5 eV on Fe, 1.4 eV on Ti and 3 eV on W)", "starting_structure": "a calculated one from the Materials Project"}, "ground_state": {"method": "r²SCAN+U", "program": "dft", "energy_above_hull_meV_per_atom": 22, "magnetic_order": "ferrimagnetic", "kind_of_order_is_decided_in_this_method": false}, "notes_on_the_results": {"notes": ["Electrons, whose edge lies at the zone-boundary point k = (0.5, 0.5, 0.5): 20.0 mₑ at 5° from [111], 61 along [10−1] and 81 at 14° from the normal to the ac plane, with a harmonic mean of 38.0. Their density-of-states mass, that of one band with both spins which would hold as many carriers as all their valleys do, is 8.88 mₑ. At the edge's own wavevector, the next band of its spin lies 0.14 eV higher. Among the states within 0.1 eV of the edge, that vertical distance falls to about 0.06 eV. The other spin's edge lies about 0.13 eV higher.", "Holes, whose edge lies at the zone-boundary point k = (0.5, 0.5, 0.5): 36.6 mₑ at 20° from c, 120 at 15° from [10−1] and 200 at 10° from the normal to the ac plane, with a harmonic mean of 73. Their density-of-states mass, that of one band with both spins which would hold as many carriers as all their valleys do, is 11.0 mₑ. At the edge's own wavevector, the next band of its spin lies 0.23 eV lower. Among the states within 0.1 eV of the edge, that vertical distance falls to about 0.21 eV. The other spin's edge lies about 2.49 eV lower.", "The remaining notes are on the crystal's structure and ground state.", "The crystal's structure is within 0.1 Å of space group R3.", "The crystal's relaxation began in space group R3 with 36 atoms in the primitive cell, and didn't keep that symmetry.", "The lowest calculated mixture of competing phases rests on the fitted energy of W, with which that metal's compounds are usually off by 0.1 eV for each of its atoms, and seldom by over 0.3. Alloys and other metal-rich compounds of W are left out in r²SCAN+U, and one of them might lower the mixture.", "The magnetic order is undecided, since the lowest states are too close to rank with confidence."], "on_the_method": {"known_error": "We have no test on magnets or on bands as narrow as its electrons' and holes', whose masses depend strongly on the functional and the U, and whose real carriers often hop as small polarons."}}, "run_times": {"this_property": ["r²SCAN+U single point with band energies, 4 runs (36 atoms, 144 k-points, spin-polarised): from 3.2 min (bands at 63 k-points) to 5.7 min (bands at 320 k-points) on 16 vCPUs (AMD EPYC), summing to 18 min.", "BoltzTraP2, band interpolation and Boltzmann transport (36 atoms, 15 bands, 110 irreducible k-points): 5 s on 4 vCPUs (AMD EPYC).", "Together these used 4.7 vCPU-hours."]}}